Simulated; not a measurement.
{"formula": "Mn2Fe", "space_group": "Cmcm", "property": "altermagnetism and spin splitting", "method": {"name": "r²SCAN", "program": "dft", "known_error": "Its classing of a given order agreed with a second analysis for all 137 antiferromagnets in our tests, so it is as sure as the calculated order and structure."}, "notes": ["These values belong to the calculated collinear order, which may well not be the real one, and another order would have others.", "The remaining notes are on the crystal's structure and ground state.", "r²SCAN puts the magnetic metals Cr, Fe and Co too low in energy beside many of their compounds, so one that has been made can seem unstable, most of all where that element is among its competing phases.", "r²SCAN can give a metal moments that are too large, or that the real one lacks, and can choose the wrong order.", "r²SCAN's large moments on Mn made several metals' volumes over 5% too large in our tests."], "caution": "The crystal's structure or ground state is in some doubt; see the notes after the results.", "structure": {"cell": {"a": 4.215, "b": 12.135, "c": 3.041}, "sites": [["Mn", "4c", 0, 0.0843, 0.25], ["Mn", "4c", 0, 0.7486, 0.25], ["Fe", "4c", 0, 0.422, 0.25]], "relaxed_in": "r²SCAN", "starting_structure": "a calculated one from the Alexandria database"}, "values": {"is_altermagnet": false, "largest_spin_moment_within_a_sphere_μB": 3.38}, "ground_state": {"method": "r²SCAN", "program": "dft", "energy_above_hull_meV_per_atom": 39, "magnetic_order": "antiferromagnetic"}, "notes_on_the_results": {"notes": ["In the calculated order, spins are parallel out to 2.43 Å, and opposed in all of the Mn1–Mn2 pairs at 2.53 Å and in all of the Mn1–Mn1 pairs at 2.55 Å. An element's sites are numbered as they come in the structure. The real crystal's pattern can be another.", "It isn't an altermagnet, since a translation takes one spin's atoms to the other's, which makes the two spins' bands the same at every k-point. None of the orders that were searched is one.", "The remaining notes are on the crystal's structure and ground state.", "The crystal's relaxation moved far from the starting structure.", "In its magnetic order, a distortion strains the crystal by up to 0.3% and shifts atoms by up to 0.06 Å, which is averaged out in the structure that is given."]}}